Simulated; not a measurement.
{"formula": "Ta4Rh5Ir4", "space_group": "I4/m", "property": "electric field gradients and quadrupole couplings", "method": {"name": "r²SCAN", "program": "dft", "known_error": "These runs use's own PAW data, which differ from the ground state's."}, "notes": ["The gradients are for atoms at rest. Vzz is the tensor's principal value of largest size. A coupling is the size of eQVzz/h, for the isotope's tabulated quadrupole moment Q (Stone, IAEA, INDC(NDS)-0833, 2021). A site's number counts its element's sites in the structure's order.", "Spin–orbit coupling is left out, which can move the gradients at and beside Ta and Ir. In our tests it moved some heavy elements' by next to nothing, and Bi's in Bi₂Se₃ by over half."], "caution": "Some of these results are doubtful; see the notes after them.", "structure": {"cell": {"a": 9.973, "c": 3.932}, "sites": [["Ta", "8h", 0.1348, 0.2295, 0], ["Rh", "2a", 0, 0, 0], ["Rh", "8h", 0.3101, 0.4555, 0], ["Ir", "8h", 0.0898, 0.6181, 0]], "relaxed_in": "r²SCAN", "starting_structure": "a calculated one from the Alexandria database"}, "values": {"sites": {"Ta": {"Vzz_1e21_V_per_m2": -7.74, "asymmetry": 0.34, "isotope": "181Ta", "quadrupole_coupling_size_MHz": 593, "highest_NQR_line_MHz": 126}, "Rh1": {"Vzz_1e21_V_per_m2": -5.1, "asymmetry": 0.0}, "Rh2": {"Vzz_1e21_V_per_m2": -3.35, "asymmetry": 0.49}, "Ir": {"Vzz_1e21_V_per_m2": 4.67, "asymmetry": 0.75, "Vzz_axis": "at right angles to c (along its bonds to Ir and Ta)", "isotope": "191Ir", "quadrupole_coupling_size_MHz": 92.2, "highest_NQR_line_MHz": 50.3}}}, "ground_state": {"method": "r²SCAN", "program": "dft", "energy_above_hull_meV_per_atom": 93, "magnetic_order": "none"}, "notes_on_the_results": {"notes": ["By Löwdin's projections in the DFT code, Ir's d orbitals hold 7.92 electrons, and dxy + dx²−y² − (dxz + dyz)/2 − dz² is +0.02, with z along the axis of Vzz. These counts move charge from anions to cations, so they compare only between sites with like neighbours, and to about 0.03 electron. A positive imbalance makes Vzz more positive, but uneven p orbitals, which aren't counted, often outweigh it.", "The gradient at Ir is less sure than the known error says.", "At Ta, Rh1 and Rh2, a coarser mesh of k-points may change the gradient by up to a quarter, or by 0.04 × 10²¹ V/m² where it is small."]}, "run_times": {"this_property": ["r²SCAN single point with electric field gradients (13 atoms, 1,029 k-points): 2.3 min on 4 vCPUs (Intel Xeon).", "r²SCAN single point with electric field gradients on a coarser k-mesh as a check (13 atoms, 648 k-points): 2.3 min on 4 vCPUs (Intel Xeon).", "r²SCAN single point (13 atoms, 648 k-points): 38 s on 16 vCPUs (Intel Xeon).", "Together these used 29 vCPU-minutes."]}}